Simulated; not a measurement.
{"material": "amorphous Si₇₂C₂₈ at 2.130 g/cm³", "family": "covalent amorphous films", "design": {"base": "Si", "second": "C", "second_percent": 28, "third": null, "third_percent": 0, "fourth": null, "fourth_percent": 0, "packing": 87}, "nominal_atomic_percent": {"C": 28.0, "Si": 72.0}, "method": "One cell of this glass, which learned potentials quenched from the melt and DFT then relaxed. One cell's values scatter about the glass's. Springs hindered gas molecules from forming while it was hot, and where there is Si they also hinder any O from bonding to C or H. The density is an input. So fast a quench leaves far more dangling bonds than a real film has, and the composition may really crystallise or unmix. VASP then calculated the cells in r²SCAN+rVV10 at one k-point, without spin. A cell counts as relaxed if no force is over 0.15 eV/Å. A learned potential proposes how the ions follow a strain or a field, and directions in which it slides are pinned. That can leave one cell's modulus a fifth too high. The moduli are Voigt's averages, an upper bound. Neighbours are counted within 0.4 Å of the sum of their covalent radii but not across four-membered rings, and their means are over the atoms other than hydrogen. The mean bond length averages each kind of bond's median, and leaves out bonds to hydrogen. The formation energy is from the elements' crystals and molecules, whose runs had their own cutoff and k-meshes, with no correction. The electrons' responses are plain r²SCAN's. The spectrum is of independent electrons on a finer mesh, with the empty bands raised by HSE06's shift. The index is at 633 nm, from ε∞ in a finite field, with that spectrum's dispersion. A defect's absorption can pull a cell's index below √ε∞.", "check_against_measurements": {"summary": "Against measurements on deposited films, at their measured densities, this method's mean error, and its root-mean-square error in a change, were: Young's modulus 15% high and 31% (9 cases, and 4 with no value); index 31% high and 76% (10 cases, and 7 with no value); dielectric constant κ 4% low and 23% (13 cases, and 1 with no value). Over amorphous materials of all sorts, they were 1% high and 2% for 50 bond lengths, and 1% high and 13% for 53 coordination numbers. The index did no better than predicting no change. No formation energy or thermal conductivity was compared.", "properties": {"Young's modulus": {"bar": "missed, with an error in a change of 31%, against a bar of 22% and 143% for predicting no change", "least_change_taken_as_resolved": "37%"}, "dielectric constant κ": {"bar": "missed, with an error in a change of 23%, against a bar of 15% and 40% for predicting no change", "least_change_taken_as_resolved": "27%"}, "mean bond length": {"bar": "missed, with an error in a change of 2.7% among films, against a bar of 2% and 22% for predicting no change", "least_change_taken_as_resolved": "4%"}, "mean coordination number": {"bar": "missed, with an error in a change of 13% (15% among films), against a bar of 10% and 69% for predicting no change", "least_change_taken_as_resolved": "17%"}}, "failed": {"refractive index": "an error in a change of 76%, against a bar of 3.5% and 18% for predicting no change"}}, "atoms_in_the_cell": {"C": 28, "Si": 72}, "density_g_per_cm3": 2.13, "youngs_modulus_gpa": 114.12, "mean_coordination": 3.8, "mean_bond_length_angstrom": 2.128, "formation_energy_ev_per_atom": 0.385, "pressure_gpa": -4.838, "bulk_modulus_gpa": 60.239, "shear_modulus_gpa": 48.182, "failures": [], "structure_from_the_learned_potential": {"cubic_cell_side_angstrom": 12.251, "positions_angstrom": {"C": [[5.579, 8.252, 6.06], [2.389, 12.172, 7.664], [4.796, 11.299, 5.173], [9.046, 5.209, 10.035], [10.756, 9.272, 6.044], [8.897, 1.045, 4.59], [1.634, 9.801, 9.254], [6.298, 0.181, 2.814], [7.713, 7.417, 8.653], [4.879, 10.091, 11.199], [4.401, 10.071, 8.169], [3.445, 12.094, 1.056], [2.635, 9.453, 6.302], [12.02, 11.773, 9.486], [7.629, 6.432, 2.493], [2.98, 1.834, 5.39], [2.884, 6.555, 5.619], [9.369, 4.388, 4.42], [6.162, 9.112, 3.222], [9.767, 4.934, 7.468], [7.484, 8.76, 0.397], [9.365, 8.889, 3.011], [11.037, 6.734, 4.972], [2.759, 0.191, 10.626], [6.58, 5.432, 7.28], [7.722, 10.578, 4.891], [8.108, 7.4, 5.347], [7.454, 11.559, 11.18]], "Si": [[9.233, 9.139, 11.93], [7.598, 10.703, 9.493], [6.728, 7.055, 11.942], [9.763, 8.126, 4.807], [2.551, 1.342, 12.121], [2.157, 1.664, 7.127], [8.23, 5.612, 8.401], [12.03, 7.83, 6.091], [10.517, 4.791, 9.193], [5.47, 9.595, 9.551], [2.793, 8.992, 8.133], [3.014, 6.53, 7.575], [5.059, 5.556, 8.408], [9.199, 5.942, 1.482], [7.951, 2.634, 11.549], [3.175, 12.237, 4.684], [5.412, 12.22, 1.26], [10.733, 8.652, 7.904], [0.158, 2.134, 11.749], [6.11, 10.958, 3.849], [1.955, 8.172, 5.207], [2.339, 11.657, 2.555], [0.39, 4.052, 6.155], [7.877, 5.752, 4.272], [3.614, 11.195, 11.675], [3.923, 3.208, 8.393], [5.635, 0.417, 6.256], [8.283, 5.142, 11.668], [6.373, 10.344, 0.008], [2.29, 9.022, 2.899], [0.33, 1.118, 3.094], [9.092, 10.686, 3.512], [6.952, 8.822, 4.91], [4.315, 1.172, 9.92], [6.984, 7.278, 6.928], [11.122, 0.001, 7.892], [0.205, 3.513, 9.662], [4.271, 11.943, 8.085], [9.112, 1.891, 9.477], [1.826, 4.494, 8.163], [9.232, 11.636, 11.854], [12.152, 9.928, 9.211], [12.159, 6.084, 3.554], [5.836, 6.126, 1.669], [7.615, 8.36, 2.266], [1.68, 11.66, 9.326], [10.402, 8.143, 1.539], [6.293, 0.869, 11.441], [8.757, 12.225, 8.108], [1.833, 5.224, 4.657], [11.596, 10.969, 5.995], [1.771, 11.101, 6.177], [4.686, 7.933, 2.927], [12.049, 2.22, 7.644], [7.934, 12.173, 5.876], [10.496, 4.469, 2.831], [4.489, 9.752, 6.327], [1.667, 2.806, 4.444], [4.675, 6.825, 5.052], [8.891, 8.673, 9.404], [8.741, 2.793, 5.255], [10.667, 0.084, 4.306], [0.457, 7.744, 1.995], [4.647, 2.602, 6.08], [10.938, 0.574, 10.602], [9.177, 1.375, 0.988], [9.601, 3.014, 7.433], [11.231, 2.449, 1.588], [8.071, 0.535, 2.871], [10.526, 5.132, 5.765], [6.105, 7.321, 9.704], [6.039, 4.767, 5.577]]}}, "structure_relaxed_by_dft": {"cubic_cell_side_angstrom": 12.251, "positions_angstrom": {"C": [[5.589, 8.254, 6.066], [2.414, 12.179, 7.651], [4.806, 11.292, 5.179], [9.025, 5.136, 10.055], [10.743, 9.3, 6.051], [8.911, 1.028, 4.579], [1.639, 9.815, 9.286], [6.255, 0.222, 2.829], [7.723, 7.413, 8.681], [4.909, 10.094, 11.176], [4.412, 10.064, 8.162], [3.361, 12.091, 1.043], [2.637, 9.459, 6.301], [12.027, 11.809, 9.478], [7.623, 6.416, 2.491], [3.002, 1.835, 5.378], [2.871, 6.562, 5.621], [9.396, 4.39, 4.441], [6.177, 9.116, 3.223], [9.747, 4.962, 7.487], [7.493, 8.75, 0.403], [9.38, 8.871, 3.016], [11.044, 6.759, 4.971], [2.769, 0.208, 10.619], [6.562, 5.459, 7.283], [7.735, 10.584, 4.898], [8.111, 7.396, 5.354], [7.448, 11.568, 11.202]], "Si": [[9.271, 9.106, 11.96], [7.62, 10.701, 9.507], [6.691, 7.034, 12.0], [9.757, 8.138, 4.807], [2.253, 1.006, 12.188], [2.18, 1.669, 7.126], [8.211, 5.605, 8.414], [12.023, 7.853, 6.106], [10.547, 4.915, 9.214], [5.496, 9.571, 9.527], [2.794, 9.017, 8.136], [3.015, 6.563, 7.576], [5.051, 5.568, 8.404], [9.228, 5.946, 1.478], [7.927, 2.645, 11.561], [3.198, 12.236, 4.67], [5.432, 12.211, 1.254], [10.715, 8.689, 7.902], [0.108, 2.212, 11.764], [6.118, 10.958, 3.843], [1.931, 8.196, 5.2], [2.313, 11.588, 2.6], [0.353, 4.066, 6.194], [7.869, 5.753, 4.27], [3.635, 11.169, 11.655], [3.937, 3.232, 8.399], [5.653, 0.42, 6.249], [8.26, 5.159, 11.708], [6.37, 10.318, 0.037], [2.219, 8.921, 2.876], [0.31, 1.115, 3.085], [9.095, 10.683, 3.465], [6.956, 8.829, 4.91], [4.376, 1.139, 9.881], [6.997, 7.301, 6.938], [11.143, 0.024, 7.861], [0.21, 3.569, 9.642], [4.29, 11.932, 8.052], [9.103, 1.921, 9.495], [1.833, 4.55, 8.176], [9.241, 11.633, 11.868], [12.158, 9.961, 9.173], [12.153, 6.135, 3.52], [5.799, 6.008, 1.691], [7.638, 8.339, 2.28], [1.684, 11.679, 9.308], [10.466, 8.109, 1.561], [6.292, 0.885, 11.447], [8.763, 12.241, 8.12], [1.817, 5.231, 4.67], [11.604, 10.987, 5.995], [1.788, 11.111, 6.158], [4.688, 7.915, 2.882], [12.071, 2.247, 7.66], [7.949, 12.17, 5.894], [10.526, 4.496, 2.83], [4.494, 9.747, 6.319], [1.702, 2.836, 4.431], [4.662, 6.857, 5.035], [8.902, 8.671, 9.454], [8.928, 2.755, 5.255], [10.666, 0.065, 4.294], [0.54, 7.495, 1.681], [4.674, 2.611, 6.07], [10.916, 0.583, 10.594], [9.173, 1.373, 0.987], [9.488, 3.071, 7.456], [11.202, 2.464, 1.616], [8.055, 0.502, 2.852], [10.515, 5.187, 5.792], [6.109, 7.302, 9.756], [6.007, 4.849, 5.554]]}}, "run_times": ["melt and quenches on learned NEPs in LAMMPS, and an anneal on PET-MAD-S 1.6, 6 runs (100 atoms): 3,997 to 4,798 s each on 4 vCPUs (AMD EPYC).", "r²SCAN+rVV10 relaxation in VASP, 4 runs (100 atoms): 494 to 1,202 s each on 16 vCPUs (AMD EPYC, Intel Xeon).", "a step, with no result, 2 runs: 75 to 114 s each on 16 vCPUs (AMD EPYC).", "r²SCAN+rVV10 elastic constants in VASP, 4 runs (100 atoms): 1,204 to 1,533 s each on 16 vCPUs (AMD EPYC).", "HSE06 levels in VASP, 2 runs (100 atoms): 102 to 682 s each on 16 vCPUs (AMD EPYC, Intel Xeon).", "r²SCAN optical spectrum in VASP, 2 runs (100 atoms): 448 to 858 s each on 16 vCPUs (AMD EPYC)."]}